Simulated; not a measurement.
{"formula": "Na6(PO4)2·H2O", "space_group": "C2/c", "property": "relaxed structure and formation energy", "method": {"name": "r²SCAN", "program": "dft", "known_error": "On oxides and halides in our tests, it missed measured formation enthalpies by 0.07 eV per atom and volumes by 1% on average. Its competing phases and elements may have used any of our builds. Put on one zero, their energies agreed within 0.13 meV per atom in nine of ten, but about one magnetic run in fifty ended in another state."}, "notes": ["A learned potential took the relaxation's first steps, and DFT finished it. No distortion of lower symmetry was looked for, except any that an order of spins or orbitals brings, so the crystal may be unstable against one.", "The hull is built from a list of measured and predicted phases of these elements, in the same method. Most of those were relaxed by a learned potential and then loosely by DFT, which in a few left the potential's cell as it was.", "A label such as Na1 counts that element's sites, in the structure's order.", "The formation energy is relative to bcc Na, H₂ molecules, black P (measured enthalpies usually start from red P or else from white P, which lies higher) and O₂ molecules.", "Our list of phases has no other structure of this formula, so none was compared.", "The gap in r²SCAN is typically 20 to 30% too narrow, by our tests."], "values": {"formation_energy_eV_per_atom": -2.17, "energy_above_hull_meV_per_atom": 0, "cohesive_energy_eV_per_atom": 4.46, "band_gap_eV": 5.38, "gap_is_direct": true, "least_direct_gap_eV": 5.38, "density_g_per_cm3": 2.72, "volume_Å3_per_atom": 11.12, "magnetic_order": "none", "dimensions_of_bonding": 3, "is_polar": false, "nearest_neighbours_Å": {"H–O": 0.99, "P–O": 1.54, "Na–O": 2.25}, "neighbours": {"Na1": "8 O at 2.36 to 3.07 Å and 1 Na at 2.92 Å [1 more O at 3.20 Å]", "Na2": "6 O at 2.31 to 2.46 Å [NaO₆ octahedron, angles 63 to 111°]", "Na3": "7 O (6 at 2.25 to 2.69 and 1 at 3.07 Å) and 3 Na (1 at 2.87, 1 at 2.92 and 1 at 3.02 Å) [1 more O at 3.63 Å]", "H": "1 O at 0.99 Å, facing 1 O at 1.73 Å (O–H···O 167°)", "P": "4 O (1 at 1.54 and 3 at 1.55 Å)", "O1": "2 H at 0.99 Å (107° apart) and 4 Na (2 at 2.46 and 2 at 2.57 Å)", "O2": "1 P at 1.54 Å and 4 Na at 2.35 to 2.45 Å", "O3": "1 P at 1.55 Å and 5 Na (4 at 2.36 to 2.45 and 1 at 3.07 Å)", "O4": "1 P at 1.55 Å and 5 Na at 2.25 to 2.85 Å", "O5": "1 P at 1.55 Å and 5 Na (2 at 2.31 to 2.38, 1 at 2.69 and 2 at 3.03 to 3.07 Å)"}, "shortest_distances_of_other_pairs_Å": {"Na–Na": 2.81, "Na–P": 2.88}, "lowest_mixture_of_other_formulas": [{"formula": "Na3PO4", "space_group": "P-42_1c", "share_of_atoms": 0.702, "formation_energy_eV_per_atom": -2.371, "structure_is_from": "the Materials Project"}, {"formula": "Na3PO4·3H2O", "space_group": "R3", "share_of_atoms": 0.298, "formation_energy_eV_per_atom": -1.681, "structure_is_by_analogy": true}], "energy_above_that_mixture_meV_per_atom": -5}, "measured": ["Measured at an unlisted temperature: a = 9.631 Å, b = 5.416 Å, c = 16.938 Å and β = 102.60° (Averbuch-Pouchot and Durif, Journal of Solid State Chemistry, 1983; COD 1007097). The relaxed volume is 1.9% smaller. In the measured cell, the relaxed fractional coordinates put every atom but H within 0.04 Å of its measured place, and every H within 0.13 Å. A measured place of H is often rough, above all where it was found with X-rays, which hardly see H and put it too near the atom that it is bonded to.", "Measured: volume 11.35 Å³/atom (diffraction)."], "structure": {"cell": {"a": 9.546, "b": 5.397, "c": 16.839, "beta": 102.96}, "sites": [["Na", "8f", -0.0008, 0.0951, 0.0984], ["Na", "8f", 0.1485, 0.3311, 0.7845], ["Na", "8f", 0.1839, 0.4731, 0.9519], ["H", "8f", 0.0834, 0.1522, 0.2718], ["P", "8f", 0.1576, 0.3868, 0.6131], ["O", "4e", 0, 0.0434, 0.25], ["O", "8f", 0.0314, 0.4774, 0.6488], ["O", "8f", 0.1014, 0.2332, 0.5349], ["O", "8f", 0.245, 0.3883, 0.0936], ["O", "8f", 0.2427, 0.2825, 0.3241]], "relaxed_in": "r²SCAN", "before_relaxation": {"source": "a measured one from the Crystallography Open Database", "space_group": "C2/c", "cell": {"a": 9.631, "b": 5.416, "c": 16.938, "beta": 102.6}, "sites": [["Na", "8f", 0.0008, 0.0973, 0.0973], ["Na", "8f", 0.1498, 0.332, 0.7849], ["Na", "8f", 0.181, 0.4695, 0.9519], ["H", "8f", 0.071, 0.143, 0.271], ["P", "8f", 0.1569, 0.3866, 0.6131], ["O", "4e", 0, 0.0449, 0.25], ["O", "8f", 0.0324, 0.4735, 0.649], ["O", "8f", 0.1013, 0.2354, 0.5358], ["O", "8f", 0.2412, 0.3876, 0.0935], ["O", "8f", 0.2436, 0.28, 0.3257]]}}, "notes_on_the_results": {"notes": ["Through its 8 O, Na1 shares faces with 2 Na, edges with 8 Na and 3 P, and corners with 8 Na and 1 P. Through its 6 O, Na2 shares faces with 2 Na, edges with 4 Na and 1 P, and corners with 7 Na (Na–O–Na 103 to 161°) and 3 P. Through its 7 O, Na3 shares faces with 3 Na, edges with 6 Na and 3 P, and corners with 6 Na and 1 P. Through its 4 O, P shares edges with 7 Na, and corners with 5 Na.", "The relaxed crystal is itself among the listed phases, one from the Materials Project, and the Materials Project or the COD lists a sample in its space group.", "No moments survive from a start with parallel spins.", "The band gap is direct, at Γ."]}, "run_times": {"relaxation_and_ground_state": ["The learned potential PET-MAD, first guess at the structure, which DFT may not use (38 atoms): 16 s on 4 vCPUs (AMD EPYC).", "r²SCAN single point, 2 runs (38 atoms): 12 s (24 k-points, spin-polarised) and 14 s (98 k-points) on 16 vCPUs (AMD EPYC).", "r²SCAN relaxation (38 atoms, 24 k-points, 5 steps): 14 s on 16 vCPUs (AMD EPYC).", "r²SCAN single point with band energies, 2 runs (38 atoms, 24 k-points): 6 s (bands at 5 k-points) and 16 s (bands at 42 k-points) on 16 vCPUs (AMD EPYC).", "Together these used 18 vCPU-minutes."]}}